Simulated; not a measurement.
{"series": "an adatom's exchange into the top layer, as the crystal changes (dopant: Be; its sublattice: cation sites; face: (10-10); cover: none)", "what_changes": "the crystal", "about": "These values are gathered from the members' own records, and the series may have further members that aren't given here. A pair of members is compared in the methods that have both. The methods disagree on it if two put it in opposite orders, each by more than any stated margin, and it's otherwise too close to tell if one is within that margin. Signs are counted likewise. A percentage is null where the mean size is within the margin. Agreement between methods doesn't show that they're right.", "quantities": [{"quantity": "the barrier from the lowest earlier minimum on the surface to the saddle, in eV", "methods_and_checks": ["Plane-wave PAW DFT on slabs in the DFT code, with no zero-point terms. A learned potential proposed the structures, r²SCAN+rVV10 converged them, and any other method is a single point on those. This sort of step hasn't been checked against measurements. Where 17 of our saddles' energies from the gas were set against experiments, mostly for small molecules on silicon and metals, r²SCAN+rVV10 was off by 0.38 eV on average (70% of their mean size), and too low in 16. On the same structures the error was 0.30 eV (55%) in rev-vdW-DF2, 0.28 eV (51%) in RPBE. RPBE has no dispersion term, so can put a state that dispersion binds, as it does a large adsorbed molecule, far too high. The methods' agreement is therefore also counted without it."], "members": [{"member": "AlN", "r²SCAN+rVV10": 1.18, "HSE06-D3(BJ)": 1.12, "rev-vdW-DF2": 1.06, "RPBE": 1.04, "ωB97M-V": 1.19}, {"member": "GaN", "r²SCAN+rVV10": 0.47, "HSE06-D3(BJ)": 0.49, "rev-vdW-DF2": 0.43, "RPBE": 0.42, "ωB97M-V": 0.52}, {"member": "InN", "note": "Its own record lists a doubt. The program warned of one of its states in HSE06-D3(BJ).", "r²SCAN+rVV10": 0.67, "HSE06-D3(BJ)": 0.64, "rev-vdW-DF2": 0.74, "RPBE": 0.79}], "agreement": {"margin": 0.03, "all methods but RPBE": {"on_each_member's_sign": {"agree": 3, "disagree": 0}, "on_each_pair's_order": {"agree": 3, "disagree": 0}}, "all methods": {"on_each_member's_sign": {"agree": 3, "disagree": 0}, "on_each_pair's_order": {"agree": 3, "disagree": 0}}, "HSE06-D3(BJ) against r²SCAN+rVV10": {"on_each_member's_sign": {"agree": 3, "disagree": 0}, "on_each_pair's_order": {"agree": 3, "disagree": 0}, "mean_difference": -0.0233, "mean_absolute_difference_as_percent_of_the_mean_size": 4.7, "mean_absolute_difference_in_changes_between_members_as_percent_of_their_mean_size": 11.3}, "rev-vdW-DF2 against r²SCAN+rVV10": {"on_each_member's_sign": {"agree": 3, "disagree": 0}, "on_each_pair's_order": {"agree": 3, "disagree": 0}, "mean_difference": -0.03, "mean_absolute_difference_as_percent_of_the_mean_size": 9.9, "mean_absolute_difference_in_changes_between_members_as_percent_of_their_mean_size": 26.8}, "ωB97M-V against r²SCAN+rVV10": {"on_each_member's_sign": {"agree": 2, "disagree": 0}, "on_each_pair's_order": {"agree": 1, "disagree": 0}, "mean_difference": 0.03, "mean_absolute_difference_as_percent_of_the_mean_size": 3.6, "mean_absolute_difference_in_changes_between_members_as_percent_of_their_mean_size": 5.6}, "RPBE against r²SCAN+rVV10": {"on_each_member's_sign": {"agree": 3, "disagree": 0}, "on_each_pair's_order": {"agree": 3, "disagree": 0}, "mean_difference": -0.0233, "mean_absolute_difference_as_percent_of_the_mean_size": 13.4, "mean_absolute_difference_in_changes_between_members_as_percent_of_their_mean_size": 36.6}}}, {"quantity": "the largest rise on the whole way from the reactants to the products, any desorption included, in eV", "methods_and_checks": ["Plane-wave PAW DFT on slabs in the DFT code, with no zero-point terms. A learned potential proposed the structures, r²SCAN+rVV10 converged them, and any other method is a single point on those. This sort of step hasn't been checked against measurements. Where 17 of our saddles' energies from the gas were set against experiments, mostly for small molecules on silicon and metals, r²SCAN+rVV10 was off by 0.38 eV on average (70% of their mean size), and too low in 16. On the same structures the error was 0.30 eV (55%) in rev-vdW-DF2, 0.28 eV (51%) in RPBE. RPBE has no dispersion term, so can put a state that dispersion binds, as it does a large adsorbed molecule, far too high. The methods' agreement is therefore also counted without it."], "members": [{"member": "AlN", "r²SCAN+rVV10": 1.18, "HSE06-D3(BJ)": 1.12, "rev-vdW-DF2": 1.06, "RPBE": 1.04, "ωB97M-V": 1.19}, {"member": "GaN", "r²SCAN+rVV10": 0.47, "HSE06-D3(BJ)": 0.49, "rev-vdW-DF2": 0.43, "RPBE": 0.42, "ωB97M-V": 0.52}, {"member": "InN", "note": "Its own record lists a doubt. The program warned of one of its states in HSE06-D3(BJ).", "r²SCAN+rVV10": 0.67, "HSE06-D3(BJ)": 0.64, "rev-vdW-DF2": 0.74, "RPBE": 0.79}], "agreement": {"margin": 0.03, "all methods but RPBE": {"on_each_member's_sign": {"agree": 3, "disagree": 0}, "on_each_pair's_order": {"agree": 3, "disagree": 0}}, "all methods": {"on_each_member's_sign": {"agree": 3, "disagree": 0}, "on_each_pair's_order": {"agree": 3, "disagree": 0}}, "HSE06-D3(BJ) against r²SCAN+rVV10": {"on_each_member's_sign": {"agree": 3, "disagree": 0}, "on_each_pair's_order": {"agree": 3, "disagree": 0}, "mean_difference": -0.0233, "mean_absolute_difference_as_percent_of_the_mean_size": 4.7, "mean_absolute_difference_in_changes_between_members_as_percent_of_their_mean_size": 11.3}, "rev-vdW-DF2 against r²SCAN+rVV10": {"on_each_member's_sign": {"agree": 3, "disagree": 0}, "on_each_pair's_order": {"agree": 3, "disagree": 0}, "mean_difference": -0.03, "mean_absolute_difference_as_percent_of_the_mean_size": 9.9, "mean_absolute_difference_in_changes_between_members_as_percent_of_their_mean_size": 26.8}, "ωB97M-V against r²SCAN+rVV10": {"on_each_member's_sign": {"agree": 2, "disagree": 0}, "on_each_pair's_order": {"agree": 1, "disagree": 0}, "mean_difference": 0.03, "mean_absolute_difference_as_percent_of_the_mean_size": 3.6, "mean_absolute_difference_in_changes_between_members_as_percent_of_their_mean_size": 5.6}, "RPBE against r²SCAN+rVV10": {"on_each_member's_sign": {"agree": 3, "disagree": 0}, "on_each_pair's_order": {"agree": 3, "disagree": 0}, "mean_difference": -0.0233, "mean_absolute_difference_as_percent_of_the_mean_size": 13.4, "mean_absolute_difference_in_changes_between_members_as_percent_of_their_mean_size": 36.6}}}, {"quantity": "the reaction energy, in eV", "methods_and_checks": ["Plane-wave PAW DFT on slabs in the DFT code, with no zero-point terms. A learned potential proposed the structures, r²SCAN+rVV10 converged them, and any other method is a single point on those. This sort of step hasn't been checked against measurements. Where 17 of our saddles' energies from the gas were set against experiments, mostly for small molecules on silicon and metals, r²SCAN+rVV10 was off by 0.38 eV on average (70% of their mean size), and too low in 16. On the same structures the error was 0.30 eV (55%) in rev-vdW-DF2, 0.28 eV (51%) in RPBE. RPBE has no dispersion term, so can put a state that dispersion binds, as it does a large adsorbed molecule, far too high. The methods' agreement is therefore also counted without it."], "members": [{"member": "AlN", "r²SCAN+rVV10": -0.52, "HSE06-D3(BJ)": -0.55, "rev-vdW-DF2": -0.76, "RPBE": -0.78, "ωB97M-V": -0.74}, {"member": "GaN", "r²SCAN+rVV10": -1.86, "HSE06-D3(BJ)": -2.0, "rev-vdW-DF2": -2.16, "RPBE": -2.25, "ωB97M-V": -2.09}, {"member": "InN", "note": "Its own record lists a doubt. The program warned of one of its states in HSE06-D3(BJ).", "r²SCAN+rVV10": -1.5, "HSE06-D3(BJ)": -1.7, "rev-vdW-DF2": -1.57, "RPBE": -1.74}], "agreement": {"margin": 0.03, "all methods but RPBE": {"on_each_member's_sign": {"agree": 3, "disagree": 0}, "on_each_pair's_order": {"agree": 3, "disagree": 0}}, "all methods": {"on_each_member's_sign": {"agree": 3, "disagree": 0}, "on_each_pair's_order": {"agree": 3, "disagree": 0}}, "HSE06-D3(BJ) against r²SCAN+rVV10": {"on_each_member's_sign": {"agree": 3, "disagree": 0}, "on_each_pair's_order": {"agree": 3, "disagree": 0}, "mean_difference": -0.123, "mean_absolute_difference_as_percent_of_the_mean_size": 9.5, "mean_absolute_difference_in_changes_between_members_as_percent_of_their_mean_size": 12.7}, "rev-vdW-DF2 against r²SCAN+rVV10": {"on_each_member's_sign": {"agree": 3, "disagree": 0}, "on_each_pair's_order": {"agree": 3, "disagree": 0}, "mean_difference": -0.203, "mean_absolute_difference_as_percent_of_the_mean_size": 15.7, "mean_absolute_difference_in_changes_between_members_as_percent_of_their_mean_size": 17.2}, "ωB97M-V against r²SCAN+rVV10": {"on_each_member's_sign": {"agree": 2, "disagree": 0}, "on_each_pair's_order": {"agree": 1, "disagree": 0}, "mean_difference": -0.225, "mean_absolute_difference_as_percent_of_the_mean_size": 18.9, "mean_absolute_difference_in_changes_between_members_as_percent_of_their_mean_size": 0.7}, "RPBE against r²SCAN+rVV10": {"on_each_member's_sign": {"agree": 3, "disagree": 0}, "on_each_pair's_order": {"agree": 3, "disagree": 0}, "mean_difference": -0.297, "mean_absolute_difference_as_percent_of_the_mean_size": 22.9, "mean_absolute_difference_in_changes_between_members_as_percent_of_their_mean_size": 11.2}}}]}